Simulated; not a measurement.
{"formula": "C16H19ClFN", "space_group": "P-1", "property": "band gap", "method": {"name": "HSE06, without phonons or spin–orbit coupling, but for the values that name the coupling", "program": "dft", "known_error": "In our tests on crystals of molecules or rare-gas atoms, HSE06's gap was 2 to 4.6 eV narrower than our G₀W₀'s and 3.8 narrower than one measured band gap, though 0.3 above one edge of absorption."}, "notes": ["Coordinates of k are in the reciprocal axes of the conventional cell."], "values": {"band_gap_eV": 5.1, "gap_type": "direct", "valence_top_at": "zone-boundary point k = (0.5, 0, 0)", "conduction_bottom_at": "zone-boundary point k = (0.5, 0, 0)", "least_direct_gap_eV": 5.1, "band_gap_with_spin_orbit_eV": 5.1}, "structure": {"cell": {"a": 6.679, "b": 9.887, "c": 11.835, "alpha": 111.94, "beta": 90.13, "gamma": 104.13}, "sites": [["C", "2i", 0.0131, 0.1487, 0.3885], ["C", "2i", 0.0419, 0.0739, 0.2668], ["C", "2i", 0.0818, 0.332, 0.9536], ["C", "2i", 0.1073, 0.2596, 0.0312], ["C", "2i", 0.1105, 0.232, 0.6135], ["C", "2i", 0.147, 0.1563, 0.4827], ["C", "2i", 0.2059, 0.0072, 0.239], ["C", "2i", 0.2124, 0.4547, 0.8085], ["C", "2i", 0.2367, 0.4908, 0.6125], ["C", "2i", 0.2366, 0.3623, 0.881], ["C", "2i", 0.2856, 0.2116, 0.0331], ["C", "2i", 0.31, 0.0879, 0.4536], ["C", "2i", 0.34, 0.014, 0.3321], ["C", "2i", 0.3854, 0.6455, 0.6681], ["C", "2i", 0.4166, 0.315, 0.8841], ["C", "2i", 0.4383, 0.2377, 0.9583], ["H", "2i", 0.0469, 0.7547, 0.3789], ["H", "2i", 0.0594, 0.6334, 0.0506], ["H", "2i", -0.0114, 0.2415, 0.0904], ["H", "2i", 0.0647, 0.9335, 0.8057], ["H", "2i", 0.1148, 0.7993, 0.5886], ["H", "2i", 0.0556, 0.4695, 0.8074], ["H", "2i", 0.0757, 0.4972, 0.6103], ["H", "2i", 0.1369, 0.1676, 0.6667], ["H", "2i", 0.2275, 0.9485, 0.1442], ["H", "2i", 0.2719, 0.4369, 0.5188], ["H", "2i", 0.3074, 0.1557, 0.0935], ["H", "2i", 0.3229, 0.5658, 0.8484], ["H", "2i", 0.4034, 0.6943, 0.5987], ["H", "2i", 0.415, 0.0951, 0.5269], ["H", "2i", 0.4095, 0.382, 0.6732], ["H", "2i", 0.4674, 0.9615, 0.3095], ["H", "2i", 0.4224, 0.7997, 0.0398], ["H", "2i", 0.4601, 0.6604, 0.1709], ["H", "2i", 0.4632, 0.3572, 0.299], ["N", "2i", 0.2534, 0.3886, 0.6771], ["Cl", "2i", 0.2938, 0.5946, 0.3499], ["F", "2i", 0.3065, 0.7426, 0.7679]], "relaxed_in": "r²SCAN+rVV10", "starting_structure": "a measured one from the Crystallography Open Database"}, "ground_state": {"method": "r²SCAN+rVV10", "program": "dft", "energy_above_hull_meV_per_atom": 161, "band_gap_eV": 4.2, "magnetic_order": "none"}, "notes_on_the_results": {"notes": ["The valence bands are as high at the zone-boundary point k = (0.5, −0.5, 0.5), to within 0.01 eV.", "Spin–orbit coupling doesn't change the gap in r²SCAN on this structure, and so is taken not to change HSE06's.", "The remaining notes are on the crystal's structure and ground state.", "Its volume ends 8% smaller than in the measured structure from which it began. The calculation leaves out thermal and zero-point expansion."]}, "run_times": {"this_property": ["HSE06 single point with band energies (76 atoms, 12 k-points, bands at 7 k-points): 52 s on 32 vCPUs (Intel Xeon).", "r²SCAN single point, 2 runs (76 atoms): 19 s (18 k-points) and 48 s (72 k-points) on 16 vCPUs (Intel Xeon).", "r²SCAN single point with band energies, 3 runs (76 atoms, 18 k-points): from 7 s (bands at 15 k-points) to 49 s (bands at 70 k-points) on 16 vCPUs, summing to 99 s.", "r²SCAN+SOC single point with band energies (76 atoms, 18 k-points, with a search for the band edges over many further k-points): 39 s on 16 vCPUs (Intel Xeon).", "Together these used 82 vCPU-minutes.", "Of these, the runs added for a study of the band edges with spin–orbit coupling (methods run: r²SCAN, r²SCAN+SOC) used 55 vCPU-minutes.", "A calculation may also rest on runs that weren't added for it."]}}